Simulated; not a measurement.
{"formula": "La2Cu2Zn", "space_group": "C2/c", "property": "orbital make-up of the electronic states", "method": {"name": "r²SCAN, with Löwdin's projections of the states", "program": "our DFT code", "known_error": "In our tests on 61 crystals, our DFT code and VASP agreed within 0.05 eV on a centre and 1 point on a share nine times in ten, but another choice of orbitals often changes a share by 10 to 60% of itself, and typically moves a centre by 0.1 eV, or by 0.3 for an early metal's d and 0.7 for a metal's p."}, "notes": ["Our DFT code projects the states on free atoms' orbitals, made orthogonal by Löwdin's method, and our own script averages over energy, so counts and shares are approximate.", "A shell's centre is the mean energy of the middle 80% of its filled states, over all its element's atoms, and its marks are the means around their 10% and 90% points. Its count includes its share of the bonds, so a formally empty shell has one too.", "In our tests against measurement (in arXiv:1505.05245 and arXiv:2007.11150), r²SCAN put the d states of Zn and Cd 1.6 to 3.2 eV too high.", "Energies are from the Fermi level, and states are counted down to −12 eV, or −17 for La 5d and Zn 3d. A shell may have gaps between its marks, so its centre is a mean and needn't be a level. Weight in a distant band can pull a mark far out, and the centre too.", "Densities of states are of both spins, and are converged to about 5%, except beside narrow peaks and in dips. Those at the Fermi level are averaged over about 0.1 eV, so beside a steep edge they take in its tail.", "The rest of the states lies in shells that aren't named, such as most elements' outer s, or in no orbital, as between the atoms. Most metals' empty p shells aren't projected on, so their neighbours' counts and shares take in part of that weight.", "The d shell of La is wide enough to take in part of the neighbours' states, so its weight in the filled states and at the Fermi level can be too high.", "The f shell of La is empty in the free atom, so its count is mixed in from other states, and its weight in the filled states and at the Fermi level depends much on the projection."], "structure": {"cell": {"a": 9.689, "b": 5.703, "c": 8.201, "beta": 103.91}, "sites": [["La", "8f", 0.148, 0.1584, 0.1464], ["Cu", "8f", 0.1372, 0.3593, 0.5016], ["Zn", "4e", 0, 0.6447, 0.25]], "relaxed_in": "r²SCAN", "starting_structure": "a calculated one from the Alexandria database"}, "values": {"filled_shells": {"La 5d": {"electrons_per_atom": 2.6, "centre_eV": -1.91, "lower_mark_eV": -4.7, "upper_mark_eV": -0.2}, "La 4f": {"electrons_per_atom": 0.2, "centre_eV": -1.5, "lower_mark_eV": -3.8, "upper_mark_eV": -0.1}, "Cu 3d": {"electrons_per_atom": 9.7, "centre_eV": -3.33, "lower_mark_eV": -3.8, "upper_mark_eV": -2.8}, "Zn 3d": {"electrons_per_atom": 9.9, "centre_eV": -7.13, "lower_mark_eV": -7.2, "upper_mark_eV": -7.1}}, "states_at_the_fermi_level_per_eV_per_atom": 0.83, "mean_states_per_eV_per_atom_in_ranges_from_the_fermi_level": {"−1.5 to 0 eV": 0.63, "−0.3 to 0 eV": 0.73, "0 to 0.3 eV": 0.94, "0 to 1.5 eV": 0.95}, "shares_at_the_fermi_level_percent": {"La 5d": 64, "La 4f": 7, "Cu 3d": 5, "the rest": 24}, "states_at_the_fermi_level_per_eV_per_atom_of_its_element": {"La 5d": 1.34, "La 4f": 0.15, "Cu 3d": 0.097, "Zn 3d": 0.013}}, "ground_state": {"method": "r²SCAN", "program": "our DFT code", "energy_above_hull_meV_per_atom": 43, "magnetic_order": "none"}, "notes_on_the_results": {"notes": ["Within 1.5 eV of the Fermi level the density of states, per eV and atom and averaged over about 0.1 eV, is highest (1.19) at +0.65 eV. Within 1.5 eV of the Fermi level it is lowest (0.45) at the lower end of that range.", "The remaining notes are on the crystal's structure and ground state.", "Another structure of this formula, one from Alexandria in space group Immm, lies 12 meV per atom below the crystal."]}, "run_times": {"this_property": ["Our DFT code, r²SCAN single point with density of states (10 atoms, 245 k-points, 1,764-point k-mesh for the density of states): 1.9 min on 16 vCPUs (Intel Xeon)."]}}